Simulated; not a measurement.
{"formula": "SrY3Fe4O12", "space_group": "Pm", "property": "magnetic moments under pressure", "method": {"name": "r²SCAN+U (U = 2.5 eV on Fe), from cells of slightly less and more volume with the shape and atoms relaxed, at 0 K", "program": "dft", "known_error": "In our tests of r²SCAN on three strongly magnetic metals, the net moment's fall with pressure was within 12% of the measured one in two of them, but three times too small in YFe₂, and in 29 crystals whose d ln m/d ln V was 1 or more, another meta-GGA found no magnetic order in half, and typically differed by a factor of two in the rest."}, "notes": ["The remaining notes are on the crystal's structure and ground state.", "r²SCAN+U can choose the wrong magnetic order, or give one to a crystal that really has none."], "caution": "The crystal's structure or ground state is in some doubt; see the notes after the results.", "structure": {"cell": {"a": 5.358, "b": 7.577, "c": 5.602, "beta": 90.15}, "sites": [["Sr", "1a", -0.0001, 0, 0.0005], ["Y", "1a", 0.4733, 0, 0.5187], ["Y", "1b", 0.5074, 0.5, 0.3908], ["Y", "1b", 0.9731, 0.5, 0.8819], ["Fe", "2c", 0.4858, 0.2512, 0.9558], ["Fe", "2c", 0.9933, 0.2506, 0.448], ["O", "1a", 0.5564, 0, 0.9178], ["O", "1a", 0.8875, 0, 0.4395], ["O", "1b", 0.0925, 0.5, 0.4799], ["O", "1b", 0.3825, 0.5, 0.9934], ["O", "2c", 0.2004, 0.2149, 0.7427], ["O", "2c", 0.3064, 0.205, 0.2668], ["O", "2c", 0.6971, 0.3072, 0.6566], ["O", "2c", 0.7899, 0.3102, 0.1532]], "relaxed_in": "r²SCAN+U (U = 2.5 eV on Fe)", "starting_structure": "a guess, made by putting other elements into another crystal's structure, and relaxing or resizing it with learned potentials"}, "values": {"log_moment_slope_with_log_volume": 0.14, "hydrostatic_bulk_modulus_GPa": 182}, "ground_state": {"method": "r²SCAN+U", "program": "dft", "energy_above_hull_meV_per_atom": 27, "magnetic_order": "ferrimagnetic", "kind_of_order_is_decided_in_this_method": false}, "notes_on_the_results": {"notes": ["With 2% less and more volume (steps of 0.02 in ln V), and the shape and atoms relaxed, in the same magnetic order, the pressure changes by +3.81 and −3.48 GPa, which is a bulk modulus of 182 GPa. Each 1% of volume changes a by 0.31%, b by 0.33% and c by 0.36%, and the angles too.", "The integral of the spin density's size, which is 0.88 μB per atom, changes by −0.29% when squeezed and by +0.28% when stretched, so d ln m/d ln V is 0.14.", "The remaining notes are on the crystal's structure and ground state.", "Its opposed Fe moments are equal, as in an antiferromagnet, and it counts as ferrimagnetic only because no symmetry relates their sites.", "The ground state's Fermi level lies about 0.4 eV below a gap of about 1.6 eV, with 1 hole between them for every 20 atoms. A functional without exact exchange, or a high symmetry, can spread out a carrier that the real crystal traps.", "The crystal comes out as a metal with its U, which suits insulators: a U favours moments, and an order of charges or orbitals that would open a gap can be missed."]}, "run_times": {"this_property": ["r²SCAN+U relaxation in a fixed cell, 7 runs (20 atoms, 392 k-points, spin-polarised): from 82 s (2 steps) to 2.6 min (4 steps) on 16 vCPUs (AMD EPYC), summing to 15 min."]}}